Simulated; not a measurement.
{"material": "amorphous Be₀.₈Ti₀.₂O₁.₂ on InGaAs₂", "family": "amorphous insulators on silicon, germanium and other cubic channels", "design": {"channel": "InGaAs2", "host": "Be", "guest": "Ti", "share": 0.2, "nitrogen": 0}, "what": "band alignment of amorphous Be₀.₈Ti₀.₂O₁.₂ and InGaAs₂(001), as the mean of 10 stacks", "method": "A stack is periodic, with two abrupt interfaces on InGaAs₂(001), and has no native oxide, interlayer, hydrogen or fixed charge. Both of the channel's faces end in Ga and In. The insulator has just enough extra anions to take the electrons of the faces' cut bonds. The channel is an unstrained, ordered cell of eight atoms, and not a random alloy. The insulator was melted and quenched between the faces by the learned potential PET-MAD, with every mass set to 25 u, under restraints that keep the channel whole, its back bonds free of anions, the anions apart and the film unpolarised. Then r²SCAN relaxed it for up to about eight steps at one k-point, with the channel's inner planes held, and lined up the two sides by the potentials at their atoms. The insulator's edges are medians over 6 cells of the glass alone, which PET-MAD quenched and r²SCAN relaxed. They are from PBE0 with 1/ε∞ of exact exchange, in one snapshot of PET-MAD's zero-point and 300 K vibrations. The channel's edges are HSE06's at r²SCAN's lattice, with the valence edge raised as spin–orbit coupling raises r²SCAN's. The code is our DFT code, but for the channel's lattice and spin–orbit shift and the glass's ε∞, which are VASP's. The optical permittivity is from r²SCAN in VASP.", "check_against_measurements": {"summary": "This method failed its check, against internal photoemission from one group on 12 channels and photoemission from seven groups on silicon. Between channels, a change in the insulator's conduction edge over the channel's valence edge was 0.68 eV off (root mean square), where 0.5 was allowed and predicting no change gives 0.70. A change of insulator was 0.69 eV off for electrons, against 0.64, and 0.87 for holes, against 0.92. Without silica, both were about twice as far off as predicting no change. Against internal photoemission, the conduction edges of insulators other than silica lay 0.5 eV too low on silicon, on average, and 0.5 eV too high on germanium. Barriers for holes were 0.7 eV too high on average, and Al₂O₃'s and HfO₂'s on silicon 0.9 to 2.3 eV too high. Nine of the alloy channels weren't compared, SiGe among them. The channel's gap, which the barrier for electrons subtracts, is unchecked, as are the density, the permittivity and the bonds.", "properties": {}}, "caveats": ["The potential feels no long-range field, and it sets where the ions near the interface end up, and so the interface's dipole. Melting eight pairs again in r²SCAN moved their mean barriers by up to 0.7 eV, and the standard errors leave that out.", "A stack has a gap if r²SCAN gives it over 0.3 eV at its one k-point. The others are averaged in, and the mean is unsound if they are the majority.", "By our own rule, a cell is partly crystallised if its cations' strongest Bragg peak is over half a perfect crystal's. Glassy ones have 0.15 to 0.4 of it, and some lie between.", "The hybrid's gaps of these glasses can miss those of real films by about 2 eV either way. Silica's is 9.9 eV against a measured 8.9 (Afanas'ev and Stesmans, 2000)."], "percent_of_stacks_with_a_gap": 100.0, "channel_gap_ev": 0.52, "values": {"electron_barrier_ev": 2.353, "hole_barrier_ev": 3.252, "insulator_gap_ev": 6.125, "density_g_cm3": 2.652, "optical_permittivity": 3.164}, "standard_errors_of_sampling": {"electron_barrier_ev": 0.085, "hole_barrier_ev": 0.097, "insulator_gap_ev": 0.129, "density_g_cm3": 0.029, "optical_permittivity": 0.024}, "standard_deviation_between_stacks_ev": 0.142, "with_the_glass_edges_from": {"r2scan": {"electron_barrier_ev": 1.327, "hole_barrier_ev": 1.822}, "hse06": {"electron_barrier_ev": 1.844, "hole_barrier_ev": 2.613}, "dielectric_dependent_pbe0_at_rest": {"electron_barrier_ev": 2.469, "hole_barrier_ev": 3.441}}, "partly_crystallised_but_counted_with_the_rest": {"stacks": "0 of 10", "cells_of_the_glass": "0 of 6"}, "definitions": "The barrier for holes is the channel's valence edge less the insulator's, and that for electrons is the insulator's conduction edge less the channel's. By our own rule, the glass's valence edge passes over one filled level for every 20 anions, which in oxides usually puts it 0.2 to 0.7 eV under the highest, and with nitrogen can put it further. Its conduction edge passes over up to as many empty levels that are spread over fewer than ten atoms.", "run_times": ["r²SCAN and HSE06 on the channel's crystal in our DFT code (8 atoms): 279 s on 16 vCPUs (AMD EPYC).", "melt, quench and vibrations of the glass with PET-MAD, 6 runs (132 atoms): 2,782 to 10,249 s each on 4 vCPUs (AMD EPYC).", "r²SCAN relaxation of the glass in our DFT code, 6 runs (132 atoms): 163 to 365 s each on 16 vCPUs (AMD EPYC, Intel Xeon).", "levels of the glass in our DFT code, once with HSE06 and twice with dielectric-dependent PBE0, 6 runs (132 atoms): 193 to 381 s each on 16 vCPUs (AMD EPYC).", "melt and quench of the insulator on the channel with PET-MAD, 10 runs (287 atoms): 1,102 to 2,551 s each on 16 vCPUs (AMD EPYC, Intel Xeon).", "r²SCAN relaxation of the stack in our DFT code, 10 runs (287 atoms): 243 to 424 s each on 16 vCPUs (AMD EPYC, Intel Xeon)."]}